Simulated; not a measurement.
{"film": "amorphous Al₂SiO₅", "guest": "Sr", "charge": "+2", "method": "Plane-wave PAW DFT in our DFT code, at Γ, in fixed periodic cells with one added atom of the guest. Many starts were proposed by a learned potential, and r²SCAN found every structure here, with a cutoff of 330 eV, coarse grids and a held total spin. Energies are single points at those structures, with a free spin and the program's search for lower electronic states, in r²SCAN, r²SCAN+rVV10 and PBEsol at 570 eV, and in HSE06 and DD-PBE0 at 510 eV. (The cutoffs are smooth, and the program's warnings quote their upper ends, 10% higher.) Another method may prefer another site, spin or path than r²SCAN's. DD-PBE0 is PBE0 with 1/ε∞ of exact exchange, here 0.39. A full shell with a wide gap was tested for a magnetic state only in r²SCAN. There is no spin–orbit coupling, and no thermal or zero-point term. A cell's highest filled and lowest empty Kohn–Sham levels are given where they lie at the guest, shifted for its images, which can put them outside the gap.", "cells": "The film is modelled by 6 periodic cells, with no surface, which were chosen from 8 for a low energy, a wide gap and few dangling bonds. First the learned potential PET-MAD-S 1.6 quenched them from the melt at a median rate of about 70 K/ps, with springs to keep hot anions from pairing. r²SCAN, in an earlier build of our DFT code, then aged each by keeping whichever of over 100 local disturbances lowered it, and r²SCAN+rVV10 relaxed it to zero stress. This record uses 2 of them.", "check_against_measurements": "This film and charge haven't been checked. In the method's main check, which it missed, singly charged ions' barriers in SiO₂ and As₂Se₃ were about a quarter too low. Six looser comparisons were from 56% too low to 31% too high, and four disputed or doubtful measurements were missed by factors of 2 to 9.", "known_errors": "Cells' barriers scatter by a median 21% of their mean. A missed chain leaves a barrier too high, and a missed site too low. Searched twice as hard from another seed, 11 barriers under 2.8 eV moved by a mean of 7% (37% at worst). Higher ones are usually too high: 11 moved by a mean of 12% (39% at worst), mostly downwards. The RPA, at r²SCAN's structures, differed from 113 full shells' barriers by a mean of 4%, and VASP's r²SCAN from 14 barriers by 1%. In cells four times as large, 9 barriers at charge +1 moved by a mean of 1.4%, and 3 other saddles weren't found again. Real films have rarer and deeper traps, and other defects, than a few small cells do.", "film_alone": {"atoms_in_a_cell": {"Al": 28, "O": 70, "Si": 14}, "density_g_per_cm3": 2.85, "r²SCAN_permittivity_at_Γ_as_a_median_of_three_cells": {"static": 6.53, "optical": 2.55}, "gap_at_Γ_eV": {"r²SCAN": 4.64, "r²SCAN+rVV10": 4.55, "PBEsol": 3.92, "HSE06": 5.75, "DD-PBE0": 7.94}}, "definitions": "A cell's barrier is the highest top on the lowest chain of hops found that takes the guest from its lowest site to a site at least 10 Å away, and counts from the lowest site. The search, in r²SCAN, pulled the guest from the low sites in many directions, ran elastic bands between some of them, converged the saddles that mattered, and relaxed to both sides of each. The other methods were run only at the first site and r²SCAN's one or two highest tops, so they can miss their own highest. It's that atom's own barrier, with no field and no other defect. The charge is the whole cell's, and the barrier has no correction for its images. The film's strain energy is that of its atoms as they stand, with the guest taken away, over the untouched film. Its lasting change compares the last site with the first, each emptied and relaxed. Two of the film's atoms count as bonded up to 0.33 Å over their covalent radii's sum, unless both are Si, Ge, B or P and they share two or more N, O or C neighbours. A bond is listed as broken or made only if their distance also changes by over 0.5 Å, and a metal's contacts with metals, Si or Ge aren't listed.", "this_charge's_mean_energy_over_the_stablest_at_mid-gap_eV": {"r²SCAN": 0.0, "HSE06": 0.0}, "mean_barrier_eV": {"r²SCAN": 3.77, "r²SCAN+rVV10": 3.79, "PBEsol": 3.43, "HSE06": 3.62, "DD-PBE0": 3.61}, "methods_spread_percent_of_r²SCAN's": 10, "methods_agree_on_the_cells'_order": true, "rates": {"about": "log₁₀ of the rate a second of such a move, from each method's mean barrier, with an assumed prefactor of 10¹³ a second, no field, and the film and the charge unchanged. An error of 0.2 eV is 1.5 powers of ten at 400 °C.", "100 °C": {"r²SCAN": -37.9, "r²SCAN+rVV10": -38.2, "PBEsol": -33.3, "HSE06": -35.9, "DD-PBE0": -35.8, "r²SCAN's_slowest_and_fastest_cells": [-44.8, -31.2]}, "400 °C": {"r²SCAN": -15.2, "r²SCAN+rVV10": -15.4, "PBEsol": -12.7, "HSE06": -14.1, "DD-PBE0": -14.0, "r²SCAN's_slowest_and_fastest_cells": [-19.0, -11.5]}}, "by_cell": {"cell 1": {"search": "4 paths that a learned potential proposed, 196 pulls and 7 bands met 52 sites and 20 converged saddles, in 8,588 force calls, of which the last 4,976 gained little or nothing.", "barrier_eV": {"r²SCAN": 4.28, "r²SCAN+rVV10": 4.3, "PBEsol": 3.82, "HSE06": 4.06, "DD-PBE0": 4.09}, "r²SCAN": {"lowest_site": {"film's_bonds_changed": {"broken": {"Al–O": 6}, "made": {"Al–O": 3, "Si–O": 1}}, "neighbours_Å": "O 2.37, O 2.57, O 2.57, O 2.61, O 2.68, O 2.68, O 2.93, O 2.97, O 3.06, O 3.11", "guest's_Bader_charge_e": 1.65, "cell's_moment_μB": 0, "film's_strain_energy_eV": 1.85, "atoms_within_3.6_Å_of_the_guest_xyz": "O 0.03 1.96 1.34; O 1.14 -2.23 -0.56; O 2.26 -0.27 1.21; O 0.88 2.12 -1.25; O -1.28 0.87 -2.19; O -2.68 -0.07 -0.03; O -1.46 -1.74 -1.85; O 0.67 -1.87 2.21; O -1.82 -0.82 2.32; Si 0.09 1.66 -2.58; O -1.28 -2.75 0.69; Al -0.56 -2.97 -0.85; Si -0.91 -2.21 2.15; O 0.79 0.21 -3.12; Al 0.99 3.07 0.28; Al 2.31 -2.17 1.04; Si -3.12 -0.33 1.51; Al -3.01 -0.82 -1.55; Al -1.06 -0.62 -3.27; Si 0.09 1.90 3.00"}, "highest_top": {"distance_from_the_lowest_site_Å": 6.0, "film's_bonds_changed_since_then": {"broken": {"Al–O": 3}, "made": {"Al–O": 4}}, "neighbours_Å": "O 2.28, O 2.40, O 2.42, O 2.53, O 2.78, O 2.81, O 2.90, O 2.95, O 2.98", "guest's_Bader_charge_e": 1.59, "cell's_moment_μB": 0, "film's_strain_energy_eV": 3.8, "atoms_within_3.6_Å_of_the_guest_xyz": "O 0.92 -1.27 1.65; O -0.90 1.14 -1.92; O -1.71 -1.24 -1.17; O 1.92 1.38 0.91; Si -1.10 -0.39 -2.39; Al 1.38 0.30 2.27; O -1.57 2.21 0.60; O 0.44 -0.94 -2.61; O -0.32 0.28 2.87; O -1.74 -1.78 1.58; O 2.63 -0.95 -1.04; Al -1.18 2.63 -1.03; Si -0.49 -1.48 2.70; Al -2.83 -1.44 0.15; O 0.54 3.23 -0.63; Al 3.26 0.67 -0.38"}, "hops": [{"top_eV": 1.25, "top_is": "the highest point of a pull or a band, as no saddle converged", "neighbours_at_the_top_Å": "O 2.28, O 2.36, O 2.54, O 2.57, O 2.65, O 2.68, O 2.94", "next_site_eV": -0.02, "neighbours_there_Å": "O 2.38, O 2.56, O 2.57, O 2.61, O 2.69, O 2.69, O 2.92, O 3.02, O 3.17, O 3.19, O 3.20", "guest_moves_Å": 0.1, "film's_largest_move_Å": 0.6}, {"top_eV": 1.83, "neighbours_at_the_top_Å": "O 2.30, O 2.31, O 2.38, O 2.52, O 2.54, O 2.85, O 3.08", "next_site_eV": 1.27, "neighbours_there_Å": "O 2.46, O 2.46, O 2.56, O 2.58, O 2.63, O 2.67, O 2.70, O 2.72", "guest_moves_Å": 4.1, "film's_largest_move_Å": 0.7, "lesser_sites_passed": 1}, {"top_eV": 2.05, "neighbours_at_the_top_Å": "O 2.43, O 2.52, O 2.57, O 2.59, O 2.63, O 2.67, O 2.72, O 2.72", "next_site_eV": 0.88, "neighbours_there_Å": "O 2.47, O 2.48, O 2.59, O 2.60, O 2.61, O 2.63, O 2.73, O 2.77", "guest_moves_Å": 0.1, "film's_largest_move_Å": 1.5}, {"top_eV": 2.38, "neighbours_at_the_top_Å": "O 2.35, O 2.40, O 2.47, O 2.54, O 2.70, O 2.79, O 2.87, O 2.96", "next_site_eV": 1.69, "neighbours_there_Å": "O 2.24, O 2.39, O 2.44, O 2.49, O 2.62, O 2.71, O 2.79, O 3.02, O 3.10", "guest_moves_Å": 3.4, "film's_largest_move_Å": 0.8, "lesser_sites_passed": 1}, {"top_eV": 4.28, "neighbours_at_the_top_Å": "O 2.28, O 2.40, O 2.42, O 2.53, O 2.78, O 2.81, O 2.90, O 2.95, O 2.98", "next_site_eV": 0.03, "neighbours_there_Å": "O 2.41, O 2.49, O 2.53, O 2.58, O 2.59, O 2.74, O 2.88", "guest_moves_Å": 6.2, "film's_largest_move_Å": 0.8, "lesser_sites_passed": 2}, {"top_eV": 3.62, "neighbours_at_the_top_Å": "O 2.32, O 2.36, O 2.41, O 2.62, O 2.67, O 2.78, O 2.84, O 2.97", "next_site_eV": 0.25, "neighbours_there_Å": "O 2.37, O 2.40, O 2.55, O 2.58, O 2.60, O 2.81, O 2.92, O 2.97, O 3.07", "guest_moves_Å": 5.1, "film's_largest_move_Å": 0.6}], "film's_bonds_changed_at_the_end": {"broken": {"Al–O": 4, "Si–O": 1}, "made": {"Al–O": 6}}, "lasting_change_in_the_film_eV": 0.0}}, "cell 2": {"search": "6 paths that a learned potential proposed, 350 pulls (12 of them drawing together atoms of the film that had lost a bond) and 13 bands met 59 sites and 18 converged saddles, in 10,419 force calls, of which the last 7,140 gained little or nothing.", "barrier_eV": {"r²SCAN": 3.27, "r²SCAN+rVV10": 3.29, "PBEsol": 3.04, "HSE06": 3.18, "DD-PBE0": 3.13}, "r²SCAN": {"lowest_site": {"film's_bonds_changed": {"broken": {"Al–O": 1, "Si–O": 1}, "made": {"Si–O": 1}}, "neighbours_Å": "O 2.50, O 2.52, O 2.64, O 2.66, O 2.74, O 2.83, O 2.89, O 2.90, O 2.96", "guest's_Bader_charge_e": 1.69, "cell's_moment_μB": 0, "film's_strain_energy_eV": 1.58, "atoms_within_3.6_Å_of_the_guest_xyz": "O -0.13 -1.48 -2.01; O -2.24 -0.83 -0.80; O 1.88 0.15 1.85; O 0.78 1.49 -2.06; O 0.08 -1.48 2.30; O -1.26 2.29 1.10; O 0.96 -2.72 0.03; O 1.33 2.43 0.85; O 2.81 0.80 -0.46; Si 2.56 1.36 1.03; Si 0.86 -2.69 -1.59; Al -1.85 -1.27 -2.47; Si -0.04 3.32 0.81; Si 1.67 -1.15 2.75; O -1.52 0.48 -3.06; Al 0.00 -3.13 1.47; Si -3.50 -0.04 -0.22; Si -0.03 1.14 -3.41"}, "highest_top": {"distance_from_the_lowest_site_Å": 7.3, "film's_bonds_changed_since_then": {"broken": {"Si–O": 2}, "made": {"Al–O": 1, "Si–O": 1}}, "neighbours_Å": "O 2.37, O 2.37, O 2.48, O 2.50, O 2.53, O 2.54", "guest's_Bader_charge_e": 1.64, "cell's_moment_μB": 0, "film's_strain_energy_eV": 3.62, "atoms_within_3.6_Å_of_the_guest_xyz": "O -0.93 -1.47 1.61; O -1.06 0.41 -2.08; O -2.48 0.10 0.14; O 1.68 1.24 1.37; O 1.68 -1.38 1.29; O 0.83 2.04 -1.26; Si 0.25 1.18 -2.50; Si 0.39 -2.36 1.82; O 1.44 0.05 -2.73; Si 2.43 -0.06 1.93; Al -2.53 -0.75 1.65; Al -2.73 0.59 -1.53; O 0.20 -2.27 -2.65"}, "hops": [{"top_eV": 1.48, "neighbours_at_the_top_Å": "O 2.34, O 2.51, O 2.51, O 2.52, O 2.52, O 2.63, Si 2.73, O 3.11", "next_site_eV": 0.38, "neighbours_there_Å": "O 2.38, O 2.42, O 2.57, O 2.58, O 2.62, O 2.65, O 2.68, O 3.08", "guest_moves_Å": 3.3, "film's_largest_move_Å": 0.8}, {"top_eV": 2.75, "neighbours_at_the_top_Å": "O 2.34, O 2.36, O 2.38, O 2.48, O 2.76, O 3.03, O 3.15", "next_site_eV": 0.81, "neighbours_there_Å": "O 2.53, O 2.54, O 2.57, O 2.69, O 2.72, O 2.72, O 2.76, O 2.88", "guest_moves_Å": 5.0, "film's_largest_move_Å": 0.6, "lesser_sites_passed": 1}, {"top_eV": 1.44, "neighbours_at_the_top_Å": "O 2.53, O 2.53, O 2.54, O 2.63, O 2.66, O 2.71, O 2.73, O 2.86", "next_site_eV": 0.64, "neighbours_there_Å": "O 2.51, O 2.53, O 2.53, O 2.62, O 2.69, O 2.71, O 2.71, O 2.85, O 3.19", "guest_moves_Å": 0.2, "film's_largest_move_Å": 1.2, "lesser_sites_passed": 1}, {"top_eV": 3.27, "neighbours_at_the_top_Å": "O 2.37, O 2.37, O 2.48, O 2.50, O 2.53, O 2.54", "next_site_eV": 1.58, "neighbours_there_Å": "O 2.53, O 2.65, O 2.66, O 2.67, O 2.67, O 2.67, O 2.83", "guest_moves_Å": 4.9, "film's_largest_move_Å": 0.7}, {"top_eV": 2.2, "neighbours_at_the_top_Å": "O 2.57, O 2.60, O 2.62, O 2.68, O 2.71, O 2.75, O 2.91", "next_site_eV": 1.52, "neighbours_there_Å": "O 2.31, O 2.45, O 2.47, O 2.60, O 2.77, O 2.99, O 3.02", "guest_moves_Å": 2.7, "film's_largest_move_Å": 1.4}], "film's_bonds_changed_at_the_end": {"broken": {"Al–O": 1, "Si–O": 1}, "made": {"Al–O": 4, "Si–O": 1}}, "lasting_change_in_the_film_eV": 0.43}}}, "run_times": ["further relaxations at one charge, in r²SCAN at the searches' cutoff, in our DFT code, 2 runs (113 atoms): 48 to 51 s each on one H100.", "a stretch of the search for hops, in r²SCAN at the searches' cutoff, in our DFT code, 4 runs (113 atoms): 292 to 730 s each on one H100.", "searches for saddles and their ends with a learned potential, and not DFT, 4 runs (113 atoms): 300 to 581 s each on one shared H100.", "saddles from proposed paths, in r²SCAN at the searches' cutoff, in our DFT code, 2 runs (113 atoms): 52 to 60 s each on one H100.", "single points in r²SCAN, with the search for lower states, in our DFT code, 7 runs (112 to 113 atoms): 52 to 351 s each on 8 vCPUs (AMD EPYC 9755).", "single points in r²SCAN, then r²SCAN+rVV10, then PBEsol, with the search for lower states, in our DFT code, 4 runs (113 atoms): 63 to 111 s each on 8 vCPUs (AMD EPYC 9755).", "single points in HSE06, then DD-PBE0, with the search for lower states, in our DFT code, 4 runs (113 atoms): 18 to 26 s each on one H100.", "relaxations of the film with the guest taken out, in r²SCAN at the searches' cutoff, in our DFT code, 2 runs (112 atoms): 169 to 368 s each on 4 vCPUs (AMD EPYC 9755)."]}